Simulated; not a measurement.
{"material": "amorphous SiO₂/largely crystalline HfO₂ with an oxide layer of 50% B and 50% Y", "family": "dipole layers between amorphous silica and largely crystalline hafnia", "design": {"dopant": "B", "codopant": "Y", "share": 50}, "added_cations_1e14_per_cm2": {"B": 3.63, "Y": 3.63}, "method": "Learned potentials made this structure. NEP89 quenched the two films, and PET-MAD relaxed them, and then, with every mass set to 25 u, melted the middle of the stack at 5000 K, held it at 3200 K for 4.5 ps, cooled it to 1400 K in 9 ps and then to 100 K, and relaxed it. r²SCAN at 500 eV (PAW, Γ point, dipole correction) then relaxed it for up to 12 steps, towards 0.12 eV/Å. Atoms tagged 0 stayed where the potentials put them, and those tagged 2 moved as one body. The undoped stacks' and crystalline oxides' values were calculated beforehand in the DFT code, with the same PAW files. A threshold shift is the vacuum step of a blank, which is the same stack with a layer of HfO₂, less this stack's.", "check_against_measurements": "This method missed its check: for six elements, differences between mean shifts were 0.32 V off, where 0.25 was allowed and predicting no change gives 0.44. That supports a large change's direction, and not its size. The other quantities are unchecked. No measured shift was compared for B. Measured with Y alone, in other stacks: −0.14 V for 0.1 nm of its oxide, and −0.22 V for 0.7 nm (Zheng et al., IEEE Transactions on Electron Devices, 2022).", "limits": "There is no silicon channel, gate metal or fixed charge, and the layer was put at the interface by hand. The potentials have no explicit long-range electrostatics. PET-MAD's energies favour large dipoles more than r²SCAN's do, so it probably exaggerates differences between layers. The slab's free faces can set its gap. The melt's height is fixed by an assumed volume for each oxide, which the added thickness mostly repeats.", "note": "This is one small glass. Its step scatters from glass to glass by 0.6 to 1.2 V, depending on the layer, so only the mean of many is a prediction. A state's shares are as the DFT code divides it among the atoms, and another division would give other shares.", "zero_of_the_shifts": "The blank only adds HfO₂ to HfO₂, which should shift nothing, yet its vacuum step lies 0.26 ± 0.05 V from that of the stack with no layer, for an unknown cause. So the zero of these shifts is unsure by about that much, and those from the blank were mostly more negative than the measured ones. This layer's mean shift is negative from the blank and positive from the stack with no layer, so the calculation doesn't show which way it moves a threshold.", "threshold_shift_of_all_cells_V": {"mean": -0.194, "standard_error": 0.08, "cells": 128, "mean_from_the_stack_with_no_layer": 0.071}, "r2SCAN": {"vacuum_step_hafnia_less_silica_eV": -1.284, "slab_gap_eV": 3.994, "highest_filled_state_shares": {"O": 0.93, "Si": 0.01, "Hf": 0.01, "Y": 0.02, "B": 0.02}, "lowest_empty_state_shares": {"O": 0.47, "Si": 0.0, "Hf": 0.53, "Y": 0.0, "B": 0.0}, "threshold_shift_V": 0.368, "largest_force_left_eV_per_angstrom": 0.079, "dopants": {"B": {"effective_coordination_number": 2.94, "oxygen_bond_angstrom": 1.371, "share_of_its_oxygens_on_Si": 0.33, "share_of_its_oxygens_on_Hf": 0.5}, "Y": {"effective_coordination_number": 5.57, "oxygen_bond_angstrom": 2.296, "share_of_its_oxygens_on_Si": 0.19, "share_of_its_oxygens_on_Hf": 0.81}}, "Si_O_Si_bridges": 43, "oxygens_on_one_Si": 10, "O_O_bonds": 0}, "structure_from_the_learned_potentials": {"cell_angstrom": [10.5, 10.5, 29.0], "elements": "O O O O O O O O O O Si O O Si O Si O Si Si Si O O Si O Si Si O O O O O O O O O Si Si Si Si O O O O Si Si Si Si O O O O O O Si O Si Si Si O Si Si O O O Si O O O O O O O O O Hf O O Hf O O O O Hf Hf O Hf Hf O O O O O O O Hf Hf Hf O O O Hf O O O O Hf O O O O O Hf Hf O O O O Hf O O O Hf Hf O O Hf Hf O O O Hf O Hf O O Hf Hf O Hf O Hf O O O O O Y O B O O O O O B Y Y O Y O O B B O", "tags": "11111101011001100110110011000111111010000000110010101101010001010100000021221212222211112112111112211221111222121222221121212211222221111121221111111111111111111111", "positions_angstrom": [[3.207, 5.239, 13.058], [5.079, 6.997, 12.995], [9.532, 9.733, 11.129], [0.76, 0.919, 10.51], [9.89, 3.492, 10.31], [2.459, 2.637, 14.276], [4.453, 9.65, 6.931], [3.786, 7.65, 16.148], [8.537, 1.467, 6.482], [9.491, 5.819, 11.465], [3.745, 6.493, 12.217], [7.376, 3.233, 5.169], [0.946, 4.693, 7.171], [6.081, 2.284, 14.234], [5.806, 0.316, 10.829], [6.876, 3.673, 9.093], [5.668, 2.308, 6.694], [5.16, 0.136, 12.287], [0.743, 2.56, 10.434], [7.638, 4.477, 6.21], [7.562, 4.673, 10.146], [6.997, 2.11, 9.51], [7.037, 1.801, 5.954], [3.736, 7.984, 8.99], [2.649, 9.168, 12.827], [10.293, 10.291, 9.783], [4.227, 7.091, 6.583], [0.634, 2.072, 6.762], [2.06, 8.692, 7.064], [2.643, 7.682, 12.142], [5.581, 3.721, 14.898], [4.144, 6.046, 10.71], [9.385, 10.282, 13.866], [1.522, 3.016, 11.785], [5.431, 5.327, 17.204], [10.15, 5.696, 7.195], [9.065, 6.621, 12.827], [1.544, 3.213, 7.5], [5.978, 0.838, 9.341], [6.539, 0.26, 5.577], [0.088, 8.867, 8.897], [5.784, 6.479, 8.56], [7.687, 3.846, 7.708], [4.573, 2.698, 7.82], [6.199, 7.954, 12.306], [4.89, 7.117, 9.738], [0.469, 8.68, 7.315], [9.09, 5.178, 6.07], [5.845, 8.002, 10.71], [5.279, 3.87, 8.735], [6.085, 9.448, 12.928], [10.352, 9.984, 6.539], [3.641, 10.155, 12.031], [10.1, 9.466, 12.657], [9.738, 0.863, 8.669], [1.175, 3.108, 13.357], [5.798, 6.813, 6.952], [9.179, 4.956, 10.129], [4.536, 1.378, 8.776], [9.944, 0.983, 7.069], [3.575, 8.362, 7.401], [7.6, 7.255, 12.575], [6.461, 5.6, 6.123], [6.636, 1.287, 15.432], [6.073, 9.755, 6.794], [5.088, 1.447, 13.248], [9.519, 5.755, 8.688], [6.605, 8.215, 6.642], [3.15, 3.108, 7.159], [6.627, 10.364, 8.21], [1.504, 2.949, 9.088], [10.481, 7.232, 6.798], [4.653, 1.169, 22.013], [1.496, 8.118, 15.596], [1.151, 7.89, 23.403], [1.148, 9.144, 21.82], [7.182, 7.654, 19.178], [6.4, 5.306, 22.303], [0.676, 2.343, 19.033], [1.153, 6.419, 22.015], [6.399, 3.931, 23.773], [8.147, 9.146, 21.82], [9.901, 5.307, 22.303], [4.653, 2.638, 23.405], [9.507, 8.423, 16.241], [9.507, 2.657, 17.536], [8.753, 1.641, 14.571], [10.23, 5.387, 20.176], [8.15, 6.422, 22.013], [7.269, 7.64, 15.858], [9.684, 1.02, 16.327], [1.154, 3.893, 21.823], [1.156, 6.289, 18.195], [6.388, 10.288, 20.143], [8.449, 6.096, 19.206], [1.158, 0.469, 19.529], [0.462, 9.914, 16.014], [2.903, 1.491, 23.83], [2.9, 3.932, 23.781], [10.069, 7.877, 12.966], [7.285, 2.927, 19.913], [9.896, 1.492, 23.83], [2.903, 6.742, 23.831], [6.564, 5.076, 20.128], [8.013, 1.475, 18.663], [1.008, 7.236, 19.93], [8.472, 3.302, 15.962], [6.4, 9.182, 23.778], [8.151, 1.174, 22.004], [4.651, 6.421, 22.011], [9.649, 7.859, 19.589], [9.898, 0.056, 22.304], [1.349, 4.338, 18.946], [6.4, 6.74, 23.83], [9.901, 6.742, 23.829], [4.657, 9.145, 21.818], [4.648, 3.894, 21.822], [2.9, 0.056, 22.303], [3.221, 4.11, 18.097], [5.663, 2.876, 18.839], [1.15, 1.169, 22.02], [4.274, 9.122, 19.732], [4.652, 7.89, 23.403], [9.846, 10.466, 20.214], [2.901, 9.183, 23.772], [8.151, 2.64, 23.399], [4.038, 4.123, 16.238], [8.535, 3.945, 18.861], [8.151, 3.898, 21.817], [6.405, 1.489, 23.828], [8.15, 7.891, 23.404], [9.899, 3.934, 23.774], [6.403, 0.054, 22.302], [2.762, 5.403, 20.198], [7.654, 9.47, 17.386], [4.662, 5.158, 19.248], [8.123, 9.408, 19.49], [8.755, 5.962, 17.275], [1.151, 2.642, 23.407], [2.412, 8.483, 19.584], [2.902, 5.304, 22.308], [9.896, 9.183, 23.775], [3.047, 0.296, 20.212], [7.432, 2.598, 13.41], [0.424, 4.078, 17.154], [2.661, 5.295, 15.394], [7.45, 5.234, 15.606], [10.31, 2.402, 13.701], [2.883, 8.23, 15.388], [3.271, 9.0, 14.301], [4.636, 7.135, 19.161], [4.821, 9.757, 17.953], [1.934, 0.653, 15.474], [1.181, 9.818, 12.784], [8.159, 8.503, 16.459], [6.055, 0.987, 17.556], [5.566, 7.778, 17.218], [3.749, 2.098, 16.168], [0.228, 6.239, 16.17], [1.051, 4.701, 13.82], [0.948, 10.053, 17.87], [2.71, 1.725, 15.32], [2.331, 5.114, 14.086], [9.058, 5.83, 14.245]]}, "structure_after_r2SCAN": {"cell_angstrom": [10.5, 10.5, 29.0], "elements": "O O O O O O O O O O Si O O Si O Si O Si Si Si O O Si O Si Si O O O O O O O O O Si Si Si Si O O O O Si Si Si Si O O O O O O Si O Si Si Si O Si Si O O O Si O O O O O O O O O Hf O O Hf O O O O Hf Hf O Hf Hf O O O O O O O Hf Hf Hf O O O Hf O O O O Hf O O O O O Hf Hf O O O O Hf O O O Hf Hf O O Hf Hf O O O Hf O Hf O O Hf Hf O Hf O Hf O O O O O Y O B O O O O O B Y Y O Y O O B B O", "tags": "11111101011001100110110011000111111010000000110010101101010001010100000021221212222211112112111112211221111222121222221121212211222221111121221111111111111111111111", "positions_angstrom": [[3.125, 5.06, 12.971], [4.99, 6.827, 12.948], [9.412, 9.698, 11.044], [0.735, 0.875, 10.498], [9.852, 3.424, 10.248], [2.292, 2.507, 14.307], [4.453, 9.65, 6.931], [3.582, 7.429, 15.912], [8.537, 1.467, 6.482], [9.521, 5.736, 11.416], [3.675, 6.307, 12.138], [7.376, 3.233, 5.169], [0.946, 4.693, 7.171], [5.899, 2.053, 14.036], [5.816, 0.223, 10.792], [6.876, 3.673, 9.093], [5.668, 2.308, 6.694], [5.055, -0.058, 12.171], [0.715, 2.514, 10.404], [7.638, 4.477, 6.21], [7.558, 4.668, 10.144], [6.987, 2.11, 9.523], [7.037, 1.801, 5.954], [3.736, 7.984, 8.99], [2.557, 8.971, 12.648], [10.259, 10.27, 9.762], [4.227, 7.091, 6.583], [0.634, 2.072, 6.762], [2.06, 8.692, 7.064], [2.536, 7.456, 12.05], [5.397, 3.464, 14.724], [4.11, 5.922, 10.624], [9.367, 10.127, 13.759], [1.484, 2.948, 11.764], [5.174, 5.038, 17.011], [10.15, 5.696, 7.195], [8.989, 6.49, 12.749], [1.544, 3.213, 7.5], [5.978, 0.838, 9.341], [6.539, 0.26, 5.577], [0.088, 8.867, 8.897], [5.784, 6.479, 8.56], [7.687, 3.846, 7.708], [4.573, 2.698, 7.82], [6.115, 7.809, 12.299], [4.844, 7.057, 9.719], [0.469, 8.68, 7.315], [9.09, 5.178, 6.07], [5.772, 7.922, 10.715], [5.279, 3.87, 8.735], [5.981, 9.307, 12.911], [10.352, 9.984, 6.539], [3.594, 9.87, 11.806], [10.027, 9.326, 12.516], [9.738, 0.863, 8.669], [1.051, 3.003, 13.316], [5.798, 6.813, 6.952], [9.178, 4.905, 10.086], [4.536, 1.378, 8.776], [9.944, 0.983, 7.069], [3.575, 8.362, 7.401], [7.517, 7.1, 12.492], [6.461, 5.6, 6.123], [6.489, 1.042, 15.193], [6.073, 9.755, 6.794], [4.834, 1.247, 13.11], [9.519, 5.755, 8.688], [6.605, 8.215, 6.642], [3.15, 3.108, 7.159], [6.627, 10.364, 8.21], [1.504, 2.949, 9.088], [10.481, 7.232, 6.798], [4.346, 0.8, 21.745], [1.298, 7.9, 15.338], [0.844, 7.522, 23.134], [0.841, 8.776, 21.551], [6.89, 7.316, 18.918], [6.092, 4.937, 22.034], [0.38, 2.021, 18.781], [0.846, 6.05, 21.747], [6.092, 3.562, 23.504], [7.84, 8.778, 21.552], [9.593, 4.939, 22.034], [4.345, 2.27, 23.136], [9.266, 8.129, 15.971], [9.237, 2.367, 17.332], [8.584, 1.488, 14.357], [9.945, 5.034, 19.904], [7.843, 6.053, 21.744], [7.03, 7.324, 15.573], [9.421, 0.769, 16.114], [0.846, 3.524, 21.554], [0.909, 5.984, 17.965], [6.085, 9.931, 19.883], [8.162, 5.766, 18.968], [0.852, 0.13, 19.27], [0.182, 9.659, 15.727], [2.595, 1.122, 23.562], [2.593, 3.563, 23.513], [9.969, 7.76, 12.885], [6.965, 2.577, 19.636], [9.589, 1.124, 23.562], [2.595, 6.374, 23.562], [6.242, 4.743, 19.876], [7.723, 1.151, 18.409], [0.733, 6.92, 19.692], [8.279, 3.077, 15.717], [6.093, 8.814, 23.51], [7.844, 0.805, 21.736], [4.344, 6.052, 21.743], [9.358, 7.52, 19.343], [9.591, -0.312, 22.035], [1.074, 4.018, 18.705], [6.092, 6.371, 23.561], [9.593, 6.373, 23.56], [4.349, 8.777, 21.549], [4.34, 3.525, 21.553], [2.593, -0.312, 22.034], [2.953, 3.781, 17.892], [5.376, 2.527, 18.533], [0.842, 0.8, 21.751], [3.967, 8.837, 19.453], [4.345, 7.522, 23.134], [9.544, 10.127, 19.951], [2.594, 8.815, 23.503], [7.843, 2.272, 23.13], [3.841, 3.772, 16.077], [8.201, 3.633, 18.607], [7.843, 3.53, 21.548], [6.098, 1.121, 23.559], [7.842, 7.522, 23.135], [9.592, 3.565, 23.506], [6.096, -0.315, 22.034], [2.451, 5.122, 19.952], [7.392, 9.122, 17.12], [4.359, 4.903, 19.017], [7.833, 9.07, 19.226], [8.508, 5.686, 17.051], [0.843, 2.273, 23.139], [2.086, 8.209, 19.293], [2.594, 4.935, 22.039], [9.588, 8.815, 23.507], [2.744, -0.013, 19.95], [7.224, 2.355, 13.161], [0.16, 3.785, 16.924], [2.585, 5.1, 15.309], [7.243, 4.993, 15.368], [10.165, 2.302, 13.555], [2.684, 8.045, 15.181], [3.11, 8.883, 14.15], [4.332, 6.862, 18.92], [4.557, 9.441, 17.688], [1.694, 0.413, 15.281], [1.11, 9.648, 12.529], [7.917, 8.186, 16.185], [5.735, 0.686, 17.252], [5.347, 7.481, 16.992], [3.637, 1.691, 16.031], [0.022, 5.977, 15.952], [0.947, 4.6, 13.76], [0.618, 9.764, 17.601], [2.537, 1.434, 15.216], [2.251, 4.98, 14.008], [8.95, 5.631, 14.114]]}, "run_times": ["melt and quench of 2 cells with the learned potential PET-MAD, 64 runs (164 atoms): 2,114 to 5,485 s each on 4 vCPUs (AMD EPYC, Intel Xeon).", "r²SCAN relaxation, 128 runs (164 atoms): 118 to 1,173 s each on 16 vCPUs (AMD EPYC, Intel Xeon).", "HSE06 single point, 4 runs (164 atoms): 602 to 1,145 s each on 16 vCPUs (Intel Xeon)."]}